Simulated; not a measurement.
{"formula": "CsRh(SO4)2", "space_group": "P-3", "property": "Bader charges", "method": {"name": "r²SCAN, with Bader's analysis of the density", "program": "our DFT code", "known_error": "In our tests on over 100 crystals, our DFT code's and VASP's mean charges of an element differed by 0.01 e in the median, and by about 0.3 e at most, in perchlorates, where our DFT code's match a calculation with all the electrons."}, "notes": ["Sites are numbered by element in the order of the structure's list, and are given only where an element's atoms differ by 0.05 e or more.", "A Bader charge is not an oxidation state: in a salt it's usually smaller, and in an alloy it also counts how the atoms share the space.", "Our own script averages the atoms' charges, and gives any maximum of the density on a bond between two like atoms of a non-metal or metalloid to those atoms.", "The remaining notes are on the crystal's structure and ground state.", "In our tests on compounds of Rh, Ir, Pd, Pt or Au with oxygen or a halogen, the gap in r²SCAN was typically 30 to 50% narrower than HSE06's, which may itself be too wide."], "values": {"mean_charges_e": {"Cs": 0.93, "Rh": 1.58, "S": 4.06, "O": -1.33}, "charges_of_unlike_sites_e": {"O1": -1.42, "O2": -1.3}, "mean_basin_volumes_Å3": {"Cs": 36.0, "Rh": 11.8, "S": 3.6, "O": 14.8}}, "structure": {"cell": {"a": 4.78, "c": 9.047}, "sites": [["Cs", "1a", 0, 0, 0], ["Rh", "1b", 0, 0, 0.5], ["S", "2d", "1/3", "2/3", 0.3118], ["O", "2d", "1/3", "2/3", 0.151], ["O", "6g", 0.0486, 0.3607, 0.3647]], "relaxed_in": "r²SCAN", "starting_structure": "a calculated one, made by putting other elements into a structure from the Materials Project or the Crystallography Open Database and relaxing it with the learned potential PET-OMat"}, "ground_state": {"method": "r²SCAN", "program": "our DFT code", "energy_above_hull_meV_per_atom": 0, "magnetic_order": "none"}, "notes_on_the_results": {"notes": ["The basins leave out 3% of the cell, where the density is under 0.001 electrons per bohr³."]}, "run_times": {"this_property": ["Our DFT code, r²SCAN single point with Bader charges (12 atoms, 243 k-points): 28 s on 4 vCPUs (Intel Xeon)."]}}